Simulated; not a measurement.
{"formula": "La3Ir4Al7", "space_group": "C2/m", "property": "orbital make-up of the electronic states", "method": {"name": "r²SCAN, with Löwdin's projections of the states", "program": "our DFT code", "known_error": "In our tests on 61 crystals, our DFT code and VASP agreed within 0.05 eV on a centre and 1 point on a share nine times in ten, but another choice of orbitals often changes a share by 10 to 60% of itself, and typically moves a centre by 0.1 eV, or by 0.3 for an early metal's d and 0.7 for a metal's p."}, "notes": ["Our DFT code projects the states on free atoms' orbitals, made orthogonal by Löwdin's method, and our own script averages over energy, so counts and shares are approximate.", "A shell's centre is the mean energy of the middle 80% of its filled states, over all its element's atoms, and its marks are the means around their 10% and 90% points. Its count includes its share of the bonds, so a formally empty shell has one too.", "Energies are from the Fermi level, and states are counted down to −12 eV, or −17 for La 5d and Al 3p. A shell may have gaps between its marks, so its centre is a mean and needn't be a level. Weight in a distant band can pull a mark far out, and the centre too.", "Densities of states are of both spins, and are converged to about 5%, except beside narrow peaks and in dips. Those at the Fermi level are averaged over about 0.1 eV, so beside a steep edge they take in its tail.", "The rest of the states lies in shells that aren't named, such as most elements' outer s, or in no orbital, as between the atoms. Most metals' empty p shells aren't projected on, so their neighbours' counts and shares take in part of that weight.", "The d shell of La is wide enough to take in part of the neighbours' states, so its weight in the filled states and at the Fermi level can be too high.", "The f shell of La is empty in the free atom, so its count is mixed in from other states, and its weight in the filled states and at the Fermi level depends much on the projection.", "These states are calculated without spin–orbit coupling, which would split Ir 5d."], "values": {"filled_shells": {"La 5d": {"electrons_per_atom": 2.3, "centre_eV": -2.81, "lower_mark_eV": -6.2, "upper_mark_eV": -0.4}, "La 4f": {"electrons_per_atom": 0.2, "centre_eV": -1.91, "lower_mark_eV": -4.2, "upper_mark_eV": -0.3}, "Ir 5d": {"electrons_per_atom": 8.1, "centre_eV": -2.76, "lower_mark_eV": -4.4, "upper_mark_eV": -1.3}, "Al 3p": {"electrons_per_atom": 2.0, "centre_eV": -3.38, "lower_mark_eV": -8.4, "upper_mark_eV": -0.5}}, "states_at_the_fermi_level_per_eV_per_atom": 0.49, "mean_states_per_eV_per_atom_in_ranges_from_the_fermi_level": {"−1.5 to 0 eV": 0.54, "−0.3 to 0 eV": 0.48, "0 to 0.3 eV": 0.5, "0 to 1.5 eV": 0.48}, "shares_at_the_fermi_level_percent": {"Al 3p": 35, "La 5d": 26, "Ir 5d": 23, "La 4f": 3, "the rest": 13}, "states_at_the_fermi_level_per_eV_per_atom_of_its_element": {"La 5d": 0.6, "La 4f": 0.072, "Ir 5d": 0.39, "Al 3p": 0.35}}, "structure": {"cell": {"a": 15.789, "b": 4.29, "c": 9.718, "beta": 125.15}, "sites": [["La", "2a", 0, 0, 0], ["La", "4i", 0.3067, 0, 0.2981], ["Ir", "4i", 0.1098, 0, 0.8324], ["Ir", "4i", 0.3385, 0, 0.7143], ["Al", "2c", 0, 0, 0.5], ["Al", "4i", 0.1594, 0, 0.424], ["Al", "4i", 0.3172, 0, 0.9808], ["Al", "4i", 0.494, 0, 0.7078]], "relaxed_in": "r²SCAN", "starting_structure": "a calculated one from the Alexandria database"}, "ground_state": {"method": "r²SCAN", "program": "our DFT code", "energy_above_hull_meV_per_atom": 79, "magnetic_order": "none"}, "notes_on_the_results": {"notes": ["Within 1.5 eV of the Fermi level the density of states, per eV and atom and averaged over about 0.1 eV, is highest (0.67) at −0.70 eV. Within 1.5 eV of the Fermi level it is lowest (0.37) at +1.30 eV."]}, "run_times": {"this_property": ["Our DFT code, r²SCAN single point with density of states (14 atoms, 9×9×9 k-mesh, 17×17×17 k-mesh for the density of states): 3.7 min on 16 vCPUs (AMD EPYC)."]}}